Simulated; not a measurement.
{"formula": "SrGa2S4", "space_group": "Fddd", "property": "the gap, split-off energies, and Rashba and valley splittings of an insulator", "method": {"name": "a study of the band edges with spin–orbit coupling, starting from the crystal as relaxed in r²SCAN", "program": "dft", "settings": {"functional": "r2SCAN"}, "run_in": "r²SCAN with spin–orbit coupling", "as_run": ["The DFT code calculated the crystal again in r²SCAN with spin–orbit coupling, self-consistently and with no atom moved."], "in_general": "The DFT code finds the band edges self-consistently with spin–orbit coupling, on the ground state's structure. A Rashba or other linear coefficient is half the slope at which the spins' branches part, from where time reversal joins them. In r²SCAN, split-off energies lie typically 5% under the measurements in Carrier and Wei (arXiv:cond-mat/0403409). One giant Rashba splitting matches Sakano's photoemission (arXiv:1205.3005). The gaps are too narrow. The DFT code gives the levels and spins. Our own scripts take their differences and slopes, and take the crystal field out of a split-off energy by Hopfield's model."}, "notes": ["The DFT code calculated the crystal again in r²SCAN with spin–orbit coupling, self-consistently and with no atom moved.", "The crystal has an inversion, which with time reversal keeps every level twofold, so no band's spins are split."], "values": {"band_gap_with_spin–orbit_coupling_in_r²SCAN_in_eV": 3.27, "split-off_energy_of_the_valence_edge_in_r²SCAN_in_eV": null, "spin_splitting_at_the_valence_edge_in_r²SCAN_in_meV": 0, "linear_coefficient_of_the_valence_edge's_spin_splitting_in_r²SCAN_in_eV_Å": 0, "share_of_Rashba's_pattern_in_the_valence_edge's_spins_in_r²SCAN_in_%": 0, "share_of_the_valence_edge's_spins_on_one_axis_in_r²SCAN_in_%": null, "overall_share_of_the_valence_edge's_spins_on_one_axis_in_r²SCAN_in_%": null, "split-off_energy_of_the_conduction_edge_in_r²SCAN_in_eV": null, "spin_splitting_at_the_conduction_edge_in_r²SCAN_in_meV": 0, "linear_coefficient_of_the_conduction_edge's_spin_splitting_in_r²SCAN_in_eV_Å": 0, "share_of_Rashba's_pattern_in_the_conduction_edge's_spins_in_r²SCAN_in_%": 0, "share_of_the_conduction_edge's_spins_on_one_axis_in_r²SCAN_in_%": null, "overall_share_of_the_conduction_edge's_spins_on_one_axis_in_r²SCAN_in_%": null, "valley_splitting_of_the_valence_edge_in_r²SCAN_in_meV": 0}, "structure": {"origin_choice": 2, "cell": {"a": 12.257, "b": 20.592, "c": 21.041}, "sites": [["Sr", "8a", 0.125, 0.125, 0.125], ["Sr", "8b", 0.125, 0.125, 0.625], ["Sr", "16g", 0.125, 0.125, 0.3733], ["Ga", "32h", 0.0858, 0.3037, 0.2498], ["Ga", "32h", 0.1235, 0.2627, 0.7505], ["S", "32h", 0.0011, 0, 0.9182], ["S", "32h", 0.0012, 0.2503, 0.6685], ["S", "32h", 0.0062, 0.3451, 0.499], ["S", "32h", 0.0149, 0.0773, 0.751]], "relaxed_in": "r²SCAN", "starting_structure": "a calculated one from the Materials Project"}, "notes_on_the_results": {"notes": ["Band gap with the coupling: 3.27 eV, indirect, from a point near k = (0, 0.67, 0) to a point near k = (0, 0.17, 0), against 3.27 eV without it. At the conduction edge's k-point the direct gap is only 19 meV wider. Here k is in the reciprocal axes of the conventional cell.", "Without the coupling, neither edge is a threefold level that lies clear of the other bands, so no split-off energy is given."]}, "run_times": {"this_calculation": ["r²SCAN+SOC single point with band energies (56 atoms, 2×2×2 k-mesh, with a search for the band edges over many further k-points): 77 s on 16 vCPUs (AMD EPYC)."]}}